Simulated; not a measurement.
{"formula": "RaNH", "space_group": "I4mm", "property": "refractive index and optical absorption", "method": {"name": "r²SCAN by independent particles, moved to HSE06's gap, without excitons, local fields, phonons or spin–orbit coupling", "program": "dft", "known_error": "In our tests on 54 crystals with direct gaps over 1.2 eV, it missed the refractive index measured below the gap by 3% on average, while Abbe numbers were about a quarter too high, and absorption near the edge was often only half the measured."}, "notes": ["The onsets share the error of HSE06's gap. In our tests on 150 semiconductors to which it gave 1 to 4 eV, HSE06 missed the measured gap by 0.3 eV on average, and was up to about 1 eV too narrow in ionic ones.", "The remaining notes are on the crystal's structure and ground state.", "Nearly all the compounds of Ra from which the hull is built are copies of like elements' compounds, so a missing competing phase is likelier than usual.", "The gap in r²SCAN is typically 20 to 30% too narrow, by our tests."], "caution": "Some of these results are doubtful; see the notes after them.", "structure": {"cell": {"a": 4.194, "c": 6.555}, "sites": [["Ra", "2a", 0, 0, 0], ["N", "2a", 0, 0, 0.4012], ["H", "2a", 0, 0, 0.5592]], "relaxed_in": "r²SCAN", "starting_structure": "a guess, made by putting other elements into another crystal's structure, with its cell estimated from like compounds, by learned potentials and a fit to DFT's volumes"}, "values": {"refractive_index_at_long_wavelengths": 2.11, "electronic_permittivity": 4.46, "refractive_index_at_589_nm": 2.24, "refractive_index_at_589_nm_by_polarisation": {"across c": 2.3, "along c": 2.13}, "birefringence_at_long_wavelengths": 0.078, "birefringence_at_589_nm": 0.17, "abbe_number": null, "onset_of_direct_absorption_at_1_per_μm_eV": 2.44, "onset_above_band_gap_eV": 0.59, "onset_of_direct_absorption_at_10_per_μm_eV": 3.79, "direct_absorption_at_589_nm_per_μm": 0, "efficiency_of_an_ideal_solar_cell_0.5_μm_thick_by_direct_absorption_percent": 9.5}, "ground_state": {"method": "r²SCAN", "program": "dft", "energy_above_hull_meV_per_atom": 0, "magnetic_order": "none"}, "notes_on_the_results": {"notes": ["Every transition is moved up by 0.62 eV, which makes the least direct gap 2.42 eV, as in HSE06. The band gap in HSE06 is 1.86 eV, and without phonons nothing is absorbed between the two.", "The transition across r²SCAN's least direct gap, at Γ, is allowed: its Kane energy 2|p|²/m is 2.98 eV, as a mean over polarisations (4.5 across c and 0.00 along c). That is summed over the 2 transitions within about 0.03 eV of the lowest.", "Some polarisation reaches 1 per μm at 2.43 eV, and at 3.98 eV all of them do, a spread of 1.55 eV. By axis, it is first reached at 2.43 eV across c and 3.98 eV along c.", "Up to 9 eV, the mean ε₂, smoothed by 0.1 eV, has peaks of 5.7 at 4.8 eV, 4.8 at 7.4 eV and 4.9 at 8.5 eV.", "The mean index rises by 0.1597 from 656 to 486 nm, for an Abbe number of 7.8, which doesn't count, since the crystal absorbs at or near those wavelengths.", "Sunlight (AM1.5G) offers 18.1 mA/cm² above the band gap of 1.86 eV, of which a film 500 nm thick on a mirror, with no reflection at its front, absorbs 6.7 by direct transitions. With only the radiative loss of a perfect absorber with that gap, a film's efficiency would be 9.5%. With so indirect a gap a real film also absorbs with a phonon's help, as silicon does, and could be far more efficient.", "Spin–orbit coupling, which is left out, narrows the least direct gap by 0.08 eV, and may move the onsets by as much."]}, "run_times": {"this_property": ["HSE06 single point with band energies (3 atoms, 245 k-points, bands at 3 k-points): 11 s on 16 vCPUs (Intel Xeon).", "r²SCAN single point with independent-particle optics, 2 runs (3 atoms, 7×7×7 k-mesh): 9 s (1 k-point for the optics, 11 empty bands) and 14 s (18 empty bands, k·p interpolation between the k-points) on 4 vCPUs (Intel Xeon).", "Together these used 4.5 vCPU-minutes."]}}